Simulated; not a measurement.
{"formula": "C20H28N6O6", "space_group": "P-1", "property": "effective masses", "method": {"name": "r²SCAN+rVV10 without spin–orbit coupling or phonons, as the bare bands' conductivity masses, averaged over each edge's carriers at 300 K", "program": "The DFT code and BoltzTraP2 26.3.1"}, "notes": ["A carrier's mass is the harmonic mean over directions.", "The distance to the next band is the least at one k-point, among the states within 0.1 eV of the edge.", "A density-of-states mass gives the effective density of states at 300 K, and can lie under the conductivity mass where a band isn't parabolic.", "Values are capped at 50 mₑ. A heavier mass is only rough, and the interpolation's noise can make it far too light.", "Coordinates of k are in the reciprocal axes of the conventional cell.", "The remaining notes are on the crystal's structure and ground state.", "In a crystal of molecules, the gap in r²SCAN+rVV10 was typically 35 to 45% narrower than by G₀W₀ in our tests."], "caution": "Some of these results are doubtful; see the notes after them.", "values": {"electron_mass_mₑ": 2.4, "electron_masses_by_direction_mₑ": {"at 8° from b": 1.1, "at 8° from a": 2.9, "normal to the ab plane": "over 50"}, "electron_density_of_states_mass_mₑ": 3.2, "effective_density_of_conduction_states_at_300_K_per_cm3": 1.4e+20, "conduction_bottom_at": "zone-boundary point k = (0, 0.5, 0.5)", "distance_to_the_next_conduction_band_eV": 0.0, "hole_mass_mₑ": 17, "hole_masses_by_direction_mₑ": {"at 13° from [1−10]": 6.1, "at 10° from [110]": "over 50", "at 3° from the normal to the ab plane": "over 50"}, "hole_density_of_states_mass_mₑ": 11, "effective_density_of_valence_states_at_300_K_per_cm3": 9.3e+20, "valence_top_at": "zone-boundary point k = (0.5, 0, 0.5)", "distance_to_the_next_valence_band_eV": 0.03}, "structure": {"cell": {"a": 4.909, "b": 5.15, "c": 20.157, "alpha": 88.41, "beta": 82.47, "gamma": 90.43}, "sites": [["C", "2i", 0.0036, 0.4692, 0.3337], ["C", "2i", 0.0791, 0.0094, 0.03], ["C", "2i", 0.0811, 0.7063, 0.4357], ["C", "2i", 0.1543, 0.4961, 0.387], ["C", "2i", 0.1661, 0.7458, 0.0554], ["C", "2i", 0.2631, 0.12, 0.2995], ["C", "2i", 0.3206, 0.7577, 0.1161], ["C", "2i", 0.3957, 0.5134, 0.8108], ["C", "2i", 0.4157, 0.1518, 0.3523], ["C", "2i", 0.4346, 0.4932, 0.1324], ["H", "2i", -0.0148, 0.6187, 0.0675], ["H", "2i", 0.0459, 0.8926, 0.9292], ["H", "2i", 0.1615, 0.4004, 0.6746], ["H", "2i", 0.1273, 0.7212, 0.7722], ["H", "2i", 0.1834, 0.8256, 0.1593], ["H", "2i", 0.2624, 0.1325, 0.0161], ["H", "2i", 0.2234, 0.902, 0.5106], ["H", "2i", 0.3112, -0.0337, 0.2642], ["H", "2i", 0.2667, 0.3516, 0.1454], ["H", "2i", 0.296, 0.651, 0.0148], ["H", "2i", 0.448, 0.6725, 0.4709], ["H", "2i", 0.4412, 0.5844, 0.9115], ["H", "2i", 0.417, 0.978, 0.6403], ["H", "2i", 0.4898, 0.8996, 0.1068], ["O", "2i", 0.1379, 0.1747, 0.5656], ["O", "2i", 0.2336, 0.7187, 0.8125], ["O", "2i", 0.4084, 0.3531, 0.7671], ["N", "2i", 0.0589, 0.2809, 0.2902], ["N", "2i", 0.2591, 0.7522, 0.4783], ["N", "2i", 0.3626, 0.3395, 0.396]], "relaxed_in": "r²SCAN+rVV10", "starting_structure": "a measured one from the Crystallography Open Database"}, "ground_state": {"method": "r²SCAN+rVV10", "program": "dft", "energy_above_hull_meV_per_atom": 157, "magnetic_order": "none"}, "notes_on_the_results": {"notes": ["Electrons, whose edge lies at the zone-boundary point k = (0, 0.5, 0.5): 1.14 mₑ at 8° from b, 2.87 at 8° from a and 17000 normal to the ab plane, with a harmonic mean of 2.44. Their density-of-states mass, with all bands and valleys, is 3.16 mₑ. At the edge's own wavevector, the next band lies 0.02 eV higher. Among the states within 0.1 eV of the edge, that vertical distance falls to zero.", "Holes, whose edge lies at the zone-boundary point k = (0.5, 0, 0.5): 6.08 mₑ at 13° from [1−10], 74 at 10° from [110] and 630 at 3° from the normal to the ab plane, with a harmonic mean of 16.7. Their density-of-states mass, with all bands and valleys, is 11.1 mₑ. At the edge's own wavevector, the next band lies 0.18 eV lower. Among the states within 0.1 eV of the edge, that vertical distance falls to about 0.03 eV.", "The remaining notes are on the crystal's structure and ground state.", "Its volume ends 9% smaller than in the measured structure from which it began. The calculation leaves out thermal and zero-point expansion."], "on_the_method": {"known_error": "We have no test on crystals of molecules or on bands as narrow as its holes', whose masses depend strongly on the functional, and whose real carriers often hop as small polarons."}}, "run_times": {"this_property": ["r²SCAN+rVV10 single point with band energies, 5 runs (60 atoms, 24 k-points): from 10 s (bands at 57 k-points) to 95 s (bands at 320 k-points) on 16 vCPUs, summing to 3.8 min.", "BoltzTraP2, band interpolation and Boltzmann transport (60 atoms, 7 bands, 543 irreducible k-points): 5 s on 4 vCPUs (AMD EPYC).", "Together these used 61 vCPU-minutes."]}}